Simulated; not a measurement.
{"formula": "CuAs2", "space_group": "P2_1/c", "property": "electric field gradients and quadrupole couplings", "method": {"name": "r²SCAN", "program": "dft", "known_error": "In our tests on 74 crystals, 83 quadrupole couplings of various elements lay typically 10% from the measured ones, and within 25% four times in five, though small ones can be far off."}, "notes": ["The gradients are for atoms at rest. Vzz is the tensor's principal value of largest size. A coupling is the size of eQVzz/h, for the isotope's tabulated quadrupole moment Q (Stone, IAEA, INDC(NDS)-0833, 2021). A site's number counts its element's sites in the structure's order."], "structure": {"cell": {"a": 6.069, "b": 5.156, "c": 8.036, "beta": 112.06}, "sites": [["Cu", "4e", 0.1483, 0.0146, 0.431], ["As", "4e", 0.2237, 0.7162, 0.6983], ["As", "4e", 0.4013, 0.1325, 0.077]], "relaxed_in": "r²SCAN", "starting_structure": "a calculated one from the Alexandria database"}, "values": {"sites": {"Cu": {"Vzz_1e21_V_per_m2": 3.73, "asymmetry": 0.44, "Vzz_axis": "at 81° to its shortest bond (to As)", "isotope": "63Cu", "quadrupole_coupling_size_MHz": 19.8, "highest_NQR_line_MHz": 10.2}, "As1": {"Vzz_1e21_V_per_m2": -22.1, "asymmetry": 0.5, "isotope": "75As", "quadrupole_coupling_size_MHz": 166, "highest_NQR_line_MHz": 86.5}, "As2": {"Vzz_1e21_V_per_m2": -15.8, "asymmetry": 0.27, "isotope": "75As", "quadrupole_coupling_size_MHz": 119, "highest_NQR_line_MHz": 60.3}}}, "ground_state": {"method": "r²SCAN", "program": "dft", "energy_above_hull_meV_per_atom": 4, "magnetic_order": "none"}, "notes_on_the_results": {"notes": ["By Löwdin's projections, Cu's d orbitals hold 9.78 electrons, and dxy + dx²−y² − (dxz + dyz)/2 − dz² is +0.01, with z along the axis of Vzz. These counts move charge from anions to cations, so they compare only between sites with like neighbours, and to about 0.03 electron. A positive imbalance makes Vzz more positive, but uneven p orbitals, which aren't counted, often outweigh it.", "The remaining notes are on the crystal's structure and ground state.", "At its size, the gap in r²SCAN is typically 20 to 40% too narrow, by our tests, and can be under half the real one."]}, "run_times": {"this_property": ["r²SCAN single point with electric field gradients (12 atoms, 160 k-points): 23 s on 4 vCPUs (AMD EPYC).", "r²SCAN single point (12 atoms, 160 k-points): 35 s on 4 vCPUs (AMD EPYC).", "Together these used 3.9 vCPU-minutes."]}}